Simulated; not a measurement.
{"formula": "TiMn3Ga2C2", "space_group": "P3m1", "property": "optical response and colour of a metal", "method": {"name": "r²SCAN", "program": "dft", "known_error": "In our tests on 21 metals, its reflectance near 633 nm missed the measured one by 4 percentage points in the median, but by 19 to 28 in copper, TiN and AuAl₂, and in an earlier test by 38 in VN."}, "notes": ["The spectrum is that of independent particles, without local fields or spin–orbit coupling. The free electrons' damping isn't calculated, but taken as 0.1 eV. The transitions between bands are smeared by 0.1 eV, and their lifetimes, which would smooth peaks and dips, are left out.", "A reflectance is a flat surface's at normal incidence, and the colour is that of its mirror reflection in daylight. They and ε are means over polarisations. The film is free-standing and has that mean ε, and the sunlight is AM1.5G. The sphere is far smaller than the wavelength, and a value for a range is a mean over photon energy.", "These are the figures of the magnetic order that is given, and can change much with that order. The plasma energy and colour can be far off if the moments are false.", "The lowest plasmon is taken as the first energy at which ε₁ rises through zero with an ε₂ under 2, or under 5 if that zero is sharp. The strongest peak of energy loss can lie far higher. Over 8 eV ε₁ often grazes zero, so the plasmon can be many eV wide, and another zero could have counted. Its energy hasn't been tested against measurement.", "The remaining notes are on the crystal's structure and ground state.", "r²SCAN can give a metal moments that are too large, or that the real one lacks, and can choose the wrong order."], "values": {"unscreened_plasma_energy_of_free_electrons_eV": 2.5, "least_unscreened_plasma_energy_over_polarisations_eV": 1.6, "polarisation_of_plasmon_and_onset": "across c", "lowest_plasmon_eV": 13.58, "interband_onset_eV": null, "reflectance_percent": {"450 nm": 50, "550 nm": 54, "633 nm": 53, "650 nm": 53}, "permittivity_at_633_nm": {"ε1": 7.7, "ε2": 25}, "interband_ε2": {"0.5 eV": 57, "0.75 eV": 39, "1 eV": 27, "1.25 eV": 25, "1.5 eV": 25, "2 eV": 25, "3 eV": 15, "5 eV": 14}, "colour_CIELAB": {"L*": 78, "a*": -2, "b*": 4, "C*": 4}, "sunlight_absorbed_by_an_opaque_piece_percent": 46, "daylight_through_a_10_nm_film_percent": 18, "width_of_hyperbolic_range_eV": 0.0, "absorption_of_a_small_sphere_in_water_um2_per_um3": {"400 to 700 nm": 12, "700 to 1350 nm": 4.1}, "mean_interband_ε2_from_800_to_2500_nm": 32}, "structure": {"cell": {"a": 2.932, "c": 12.696}, "sites": [["Ti", "1a", 0, 0, 0], ["Mn", "1a", 0, 0, 0.3339], ["Mn", "1b", "1/3", "2/3", 0.4995], ["Mn", "1b", "1/3", "2/3", 0.8242], ["Ga", "1a", 0, 0, 0.6619], ["Ga", "1b", "1/3", "2/3", 0.1713], ["C", "1c", "2/3", "1/3", 0.4167], ["C", "1c", "2/3", "1/3", 0.8998]], "relaxed_in": "r²SCAN", "starting_structure": "a calculated one from the Open Quantum Materials Database"}, "ground_state": {"method": "r²SCAN", "program": "dft", "energy_above_hull_meV_per_atom": 78, "magnetic_order": "ferrimagnetic"}, "notes_on_the_results": {"notes": ["The free electrons' plasma energy is 2.50 eV (2.8 across c and 1.6 along c). The plasmon is given for light polarised across c, where the crystal conducts best. That polarisation's ε₁ first rises through zero at 0.31 eV, but with an ε₂ of 77 that is too damped to count as a plasmon. The lowest zero that is sharp, or has little loss, is the plasmon at 13.58 eV.", "For light polarised across c, the ε₂ of the transitions between bands is already over 1 at 0.3 eV, the lowest energy that is looked at, so no onset is given. A clear window, in which it stays under 1 just above the plasmon, is looked for only where the plasmon lies under 5 eV.", "At 633 nm, depending on the polarisation, it reflects 55% across c and 50% along c, a contrast of 6 points by the unrounded values.", "The absorption of a small sphere of it in water has no strong, clear peak between 0.5 and 5 eV, but rises to 38 μm² per μm³ by 5 eV. The sphere's plasmon needs ε₁ near −3.5 and a small ε₂.", "From 2.35 eV to 3.02 eV, ε₁ is negative for one polarisation and positive for another, and that is the widest of several such stretches. But to count as hyperbolic it has to be larger in size than ε₂ in both, and no such range is 0.05 eV wide. Within that stretch it comes nearest at 2.72 eV, where ε is −1.3 + 18i across c and 5.0 + 15i along c."]}, "run_times": {"this_property": ["r²SCAN single point with independent-particle optics (8 atoms, 1,156 k-points, 100 bands, k·p interpolation between the k-points, spin-polarised): 69 s on 16 vCPUs (AMD EPYC)."]}}